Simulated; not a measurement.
{"film": "amorphous InGaZnO₄ (cooled at 3 K/ps)", "defect": "an oxygen vacancy", "method": "Plane-wave PAW DFT in VASP 6.6.1, with the potentials In_d, Ga_d_GW, Zn, O and H, at 450 eV, in a periodic amorphous cell of about 72 metal atoms, made self-consistent at the one k-point (¼, ¼, ¼). Each run begins with a rough one in PBEsol, which in a charged cell gives a BRMIX warning, as it starts from neutral atoms. Every run is a single point at a structure that r²SCAN relaxed in our DFT code, in a cell that a learned potential had quenched. A defect's structure is a minimum from a search about one site. It needn't be the lowest there, nor its charge the stable one. The cell has one defect for about 100 O, and a uniform background cancels any charge. Its O are matched to the perfect film's by the least movement, which also names any vacant site, and a distance from the defect is from the nearest of that site and its H. r²SCAN and LAK are meta-GGAs, and HSE06 is a screened hybrid. A quadrupole coupling, as NMR sees it, is C_Q = eQV_zz/h, where V_zz is the largest principal value in size of the electric field gradient at the nucleus, with the atoms at rest and no spin. η is that tensor's asymmetry, from 0 to 1, and near 1 the sign of C_Q means little. Q is 2.85783 for ²H, −25.58 for ¹⁷O, 772 for ¹¹⁵In, 107 for ⁷¹Ga and 122 for ⁶⁷Zn, in mb (Pyykkö, Mol. Phys. 116, 1328, 2018), the last good to 8%. The cores are frozen, so their polarisation is left out. The atoms described are any H, any hydroxyl's O, the nearest metal to any H on metal and, where electrons are trapped, the nearby metal or pair of metals whose spheres gain most s electrons in r²SCAN. Beside an H, those must also match the metals that hold the electrons in our DFT code. If that leaves no O or no metal, the most changed one is added, which is that within 4 Å whose 1s level the defect moves most, up or down. In, Ga and Zn count as bonded to O within 2.65, 2.35 and 2.5 Å, and to H within 2.45, 2.2 and 2.25, and H to O within 1.3. Sites with no such form, which can be most of them, give no value. Two sites that lead to one form count once, and a quantity is over those that have it in all its methods.", "film's_making": "The film is modelled by 8 cubic, periodic and stoichiometric cells of 168 atoms, with no surface and no hydrogen of their own. A learned potential cooled each from a melt, at 3 K/ps from 1,900 to 700 K, at no pressure. r²SCAN relaxed the cells to zero pressure, though a cube keeps a shear stress of about 1 GPa, and aged them: it put a vacancy (neutral, and +2) or a proton at each O, or a hydride beside each metal atom, relaxed, undid that and relaxed again, and kept any form that was over 0.04 eV lower with no O–O or metal–metal bond. A wider search can still find lower ones. A sputtered or ALD film isn't made so, and its structure may differ.", "known_errors": "Against PySCF's r²SCAN with all electrons in 11 small molecules, the gradients at In, Ga and Zn were on average 10 to 12% too small with the usual potentials, and 2 to 4% with semicore ones, which free the next s and p shells. With either they were about 4% too small at O, and 3% too large at H. In four cells of amorphous InGaZnO₄, semicore potentials raised In's by 10%, Ga's by 9% and Zn's by 4%. No value here is corrected for that. In five defects' cells with the usual potentials, a cutoff of 600 eV or four k-points moved an element's in r²SCAN by under 1% on average. No larger cell was tried, and no second code has repeated a film.", "lab_check": "Against seven measured couplings of Zn, Ga and O in crystalline oxides and hydroxides, r²SCAN's median miss was 20%, which misses our bar of 15%, LAK's 20% and HSE06's 18%. r²SCAN's were 20 to 26% too small at three Ga, 43% at the one Zn, and up to 17% too large at three O. With semicore potentials, which we tried afterwards, its median miss was 18%. We found none at In or H, or in a film.", "summary_of": "Quadrupole couplings", "density_g/cm³": 5.88, "cells": 8, "the size of ¹¹⁵In's C_Q at a metal with a share of the trapped electrons at charge 0, in MHz": {"values": 22, "how_many_of_those_are_of_a_form_that": {"leaves a lasting rearrangement of the film": 3, "is shallow in r²SCAN, and may ionise in a larger cell": 3}, "mean": {"r²SCAN": 261, "LAK": 267, "HSE06": 278}, "standard_deviation": {"r²SCAN": 106, "LAK": 108, "HSE06": 112}, "least": {"r²SCAN": 68, "LAK": 74, "HSE06": 77}, "most": {"r²SCAN": 471, "LAK": 482, "HSE06": 499}, "mean_by_the_atom's_neighbours,_or_for_a_hydroxyl's_H_by_its_O's": {"3 O (4 values)": {"r²SCAN": 358, "LAK": 365, "HSE06": 376}, "4 O (9 values)": {"r²SCAN": 264, "LAK": 271, "HSE06": 283}, "5 O (9 values)": {"r²SCAN": 214, "LAK": 221, "HSE06": 229}}}, "the size of ¹¹⁵In's C_Q at the most changed metal within 4 Å at charge +2, in MHz": {"values": 15, "how_many_of_those_are_of_a_form_that": {"leaves a lasting rearrangement of the film": 6, "lies over another that a wider search found at its site": 2}, "mean": {"r²SCAN": 267, "LAK": 264, "HSE06": 282}, "standard_deviation": {"r²SCAN": 113, "LAK": 112, "HSE06": 120}, "least": {"r²SCAN": 94, "LAK": 92, "HSE06": 101}, "most": {"r²SCAN": 473, "LAK": 469, "HSE06": 502}, "mean_by_the_atom's_neighbours,_or_for_a_hydroxyl's_H_by_its_O's": {"4 O (5 values)": {"r²SCAN": 283, "LAK": 279, "HSE06": 299}, "5 O (7 values)": {"r²SCAN": 272, "LAK": 269, "HSE06": 288}, "6 O (3 values)": {"r²SCAN": 228, "LAK": 226, "HSE06": 241}}}, "the size of ¹⁷O's C_Q at the most changed O within 4 Å at charge +2, in MHz": {"values": 38, "how_many_of_those_are_of_a_form_that": {"leaves a lasting rearrangement of the film": 16, "lies over another that a wider search found at its site": 14, "relaxes to another structure in HSE06": 1}, "mean": {"r²SCAN": 3.8, "LAK": 3.6, "HSE06": 3.93}, "standard_deviation": {"r²SCAN": 1.39, "LAK": 1.27, "HSE06": 1.46}, "least": {"r²SCAN": 1.49, "LAK": 1.39, "HSE06": 1.52}, "most": {"r²SCAN": 6.91, "LAK": 6.43, "HSE06": 7.18}, "mean_by_the_atom's_neighbours,_or_for_a_hydroxyl's_H_by_its_O's": {"In2Ga2 (4 values)": {"r²SCAN": 2.51, "LAK": 2.48, "HSE06": 2.52}, "In2GaZn (5 values)": {"r²SCAN": 2.83, "LAK": 2.7, "HSE06": 2.95}, "In3 (3 values)": {"r²SCAN": 5.66, "LAK": 5.3, "HSE06": 5.91}, "InGa2Zn (3 values)": {"r²SCAN": 3.81, "LAK": 3.64, "HSE06": 3.93}, "InGaZn (4 values)": {"r²SCAN": 4.3, "LAK": 4.0, "HSE06": 4.5}, "InGaZn2 (4 values)": {"r²SCAN": 2.69, "LAK": 2.58, "HSE06": 2.75}}}, "the size of ¹⁷O's C_Q at the most changed O within 4 Å at charge 0, in MHz": {"values": 31, "how_many_of_those_are_of_a_form_that": {"leaves a lasting rearrangement of the film": 3, "is shallow in r²SCAN, and may ionise in a larger cell": 2}, "mean": {"r²SCAN": 3.93, "LAK": 3.7, "HSE06": 4.09}, "standard_deviation": {"r²SCAN": 1.18, "LAK": 1.08, "HSE06": 1.23}, "least": {"r²SCAN": 1.46, "LAK": 1.38, "HSE06": 1.5}, "most": {"r²SCAN": 5.67, "LAK": 5.37, "HSE06": 5.86}, "mean_by_the_atom's_neighbours,_or_for_a_hydroxyl's_H_by_its_O's": {"Ga2Zn2 (3 values)": {"r²SCAN": 2.5, "LAK": 2.34, "HSE06": 2.6}, "InGa2 (5 values)": {"r²SCAN": 5.13, "LAK": 4.83, "HSE06": 5.35}, "InGaZn (6 values)": {"r²SCAN": 4.39, "LAK": 4.14, "HSE06": 4.55}}}, "the size of ⁶⁷Zn's C_Q at a metal with a share of the trapped electrons at charge 0, in MHz": {"values": 11, "how_many_of_those_are_of_a_form_that": {"leaves a lasting rearrangement of the film": 2, "is shallow in r²SCAN, and may ionise in a larger cell": 1}, "mean": {"r²SCAN": 16.2, "LAK": 16.6, "HSE06": 16.9}, "standard_deviation": {"r²SCAN": 4.1, "LAK": 4.3, "HSE06": 4.4}, "least": {"r²SCAN": 11.0, "LAK": 11.2, "HSE06": 11.0}, "most": {"r²SCAN": 22.9, "LAK": 23.7, "HSE06": 24.1}}, "the size of ⁶⁷Zn's C_Q at the most changed metal within 4 Å at charge +2, in MHz": {"values": 12, "how_many_of_those_are_of_a_form_that": {"lies over another that a wider search found at its site": 5, "leaves a lasting rearrangement of the film": 3}, "mean": {"r²SCAN": 36.8, "LAK": 37.3, "HSE06": 37.5}, "standard_deviation": {"r²SCAN": 12.8, "LAK": 12.9, "HSE06": 12.9}, "least": {"r²SCAN": 19.8, "LAK": 20.0, "HSE06": 20.3}, "most": {"r²SCAN": 54.8, "LAK": 55.7, "HSE06": 55.1}, "mean_by_the_atom's_neighbours,_or_for_a_hydroxyl's_H_by_its_O's": {"3 O (4 values)": {"r²SCAN": 52.0, "LAK": 52.7, "HSE06": 52.6}, "4 O (8 values)": {"r²SCAN": 29.2, "LAK": 29.7, "HSE06": 29.9}}}, "the size of ⁷¹Ga's C_Q at a metal with a share of the trapped electrons at charge 0, in MHz": {"values": 20, "mean": {"r²SCAN": 21.1, "LAK": 22.1, "HSE06": 22.2}, "standard_deviation": {"r²SCAN": 9.0, "LAK": 9.1, "HSE06": 9.2}, "least": {"r²SCAN": 8.7, "LAK": 9.7, "HSE06": 9.2}, "most": {"r²SCAN": 48.5, "LAK": 49.2, "HSE06": 49.6}}, "the size of ⁷¹Ga's C_Q at the most changed metal within 4 Å at charge +2, in MHz": {"values": 11, "how_many_of_those_are_of_a_form_that": {"leaves a lasting rearrangement of the film": 7, "lies over another that a wider search found at its site": 7, "relaxes to another structure in HSE06": 1}, "mean": {"r²SCAN": 39.1, "LAK": 39.2, "HSE06": 40.6}, "standard_deviation": {"r²SCAN": 20.1, "LAK": 20.1, "HSE06": 21.0}, "least": {"r²SCAN": 10.5, "LAK": 10.5, "HSE06": 11.1}, "most": {"r²SCAN": 65.8, "LAK": 65.8, "HSE06": 68.4}, "mean_by_the_atom's_neighbours,_or_for_a_hydroxyl's_H_by_its_O's": {"3 O (4 values)": {"r²SCAN": 62.8, "LAK": 62.9, "HSE06": 65.4}, "4 O (5 values)": {"r²SCAN": 24.7, "LAK": 24.7, "HSE06": 25.6}}}}